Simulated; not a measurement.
{"film": "amorphous In–Zn oxide (In:Zn = 2:1)", "defect": "one added F", "series": "Added F atoms in amorphous In–Zn oxide (In:Zn = 2:1), from site to site", "method": "Plane-wave PAW DFT in our DFT code, at the one k-point (¼, ¼, ¼) and at the film's own fixed lattice. r²SCAN found the structures, with the middle of a smooth cutoff at 330 eV in the searches and then at 540 eV. HSE06, DD-PBE0 and HISS are single points at those structures, at 510 eV. DD-PBE0 has 1/ε∞ = 0.246 of exact exchange, by the film's calculated ε∞, and HISS is a double range-separated hybrid. An even number of electrons was relaxed without spin, and then tested for a lower magnetic state in r²SCAN, but not in the hybrids. \"HSE06, relaxed\" is no single point, but has each structure converged again in HSE06. At each charge DFT relaxed starting structures about the site. Where a first round of those gave a form of the wanted sort, with an even number of electrons, a learned potential proposed more. The lowest form of that sort was taken, which needn't be the lowest in the cell. Where hops were searched, it then settled, step by step, into any lower minimum that it reaches with its charge kept, either over less than 0.2 eV or, if that minimum is no hop away, by a way no higher than its lowest hop. The film wasn't annealed about it. Only the ion F⁻ was searched, between the film's atoms or in the place of an O that it pushes out. The first starts lay within about 3.5 Å of the chosen O, and were followed wherever they relaxed to. A formation energy has the Fermi level at the same method's conduction edge, counts F from ½F₂ at rest, and has Kumagai and Oba's correction for a charge's images. The edges are from a 2×2×2 mesh through Γ. Electrons that spread over more than a quarter of the atoms are the band's, and give no value. Atoms' charges and spins, lengths and harmonic wavenumbers are r²SCAN's, the last with all but the defect's own atoms held. A free energy adds the ideal gases, those atoms' modes and an O₂'s spin states, less the chosen O's three modes for each O of the film that those atoms include or replace, and no other change in the film's vibrations or edges. To see whether the glass itself had relaxed, each of r²SCAN's forms was undone and relaxed, which can miss a gain. A form one hop away wasn't, and may include one. It's the end of a hop that was recorded, and others may end lower. In, Ga and Zn count as bonded to O, F or N within 2.65, 2.35 and 2.5 Å, and to Cl within 0.35 more. Two anions are bonded within 2.1 Å, or 2.3 with Cl. A metal's count of O leaves out an added O₂. Its bond to O is broken or made if it passes that length by 0.15 Å on both sides. Coordinates are in Å from the middle of the defect's anions, or from the O that has most of a lone hole, as are a form's distances to the chosen site and to other forms. The film's change leaves out any atom that is added or taken out, with its bonds.", "film's_making": "The film is modelled by 8 cubic, periodic and stoichiometric cells of 168 atoms, with no surface and no hydrogen of their own. A learned potential cooled each from a melt, at 30 K/ps from 1,900 to 700 K, at no pressure. Most compositions were cooled more slowly, but those like this one then tend to crystallise. r²SCAN relaxed the cells to zero pressure, though a cube keeps a shear stress of about 1 GPa, and aged them: it put a vacancy (neutral, and +2) or a proton at each O, or a hydride beside each metal atom, relaxed, undid that and relaxed again, and kept any form that was over 0.04 eV lower with no O–O or metal–metal bond. A wider search can still find lower ones. A sputtered or ALD film isn't made so, and its structure may differ.", "known_errors": "At 30 sites of ten such defects in three compositions, r²SCAN's search was repeated with up to twice the starts and other random shakes. Of their 55 forms, 51 kept their energy within 0.05 eV. The other four differed by 0.3 to 0.5 eV (20 to 35% of r²SCAN's mean gap), two each way, so a search can miss a lower form. In cells four times as large, relaxed again in r²SCAN at the lower cutoff and with no new search, 55 formation energies moved by 0.13 eV, and 39 levels by 0.12 (root mean squares; both about 9% of that gap). Those of charged added O, of two holes and of two trapped electrons moved by up to 0.5. At the same structures, 16 r²SCAN levels differed in VASP by 0.04 eV, and 47 formation energies by 0.08 (root mean squares; 3 and 6% of that gap).", "lab_check": "No energy or level of this defect in an amorphous film was compared with a measurement, so those and their trends with composition are unchecked. In crystals, the enthalpies of making ZnF₂ and GaF₃ from their metals' oxides and F₂, with O₂ given off, were compared with measured ones, at 298 K and with r²SCAN's harmonic modes. HSE06's were 2.5% off (0.05 eV for each F; a root mean square), within our bar of 0.2 eV, r²SCAN's and DD-PBE0's 3%, and HISS's 6%. HSE06's gap of amorphous InGaZnO₄ is 21% under measured ones, and DD-PBE0's and HISS's are 8 to 9% over.", "cell": {"atoms": "In48 Zn24 O96", "side_Å": 13.03, "film's_density_g/cm³": 6.48}, "site": "cell 3, site 109, an O that was chosen at random, apart from its cell's others", "cell's_gap_eV": {"r²SCAN": 0.89, "HSE06": 1.87, "DD-PBE0": 2.52, "HISS": 2.75, "HSE06, relaxed": 1.94}, "calculated_static_permittivity_in_the_correction": 14.2, "charges": [{"charge": "−1", "starting_structures": "45", "it_is": "a fluoride ion", "its_anions": [{"atom": "F", "its_metals_(and_how_many_O_each_has)": "Zn at 2.16 Å (3 O), In at 2.25 Å (4 O), In at 2.35 Å (5 O)", "Bader_charge_e": -0.8}], "from_the_chosen_site_Å": 2.85, "film's_change": {"furthest_move": "O by 1.97 Å", "move_over_0.5_Å": "1 O", "bonds_broken": "2 In–O and 1 Zn–O", "bonds_made": "2 In–O and 2 Zn–O"}, "atoms_within_3.5_Å_xyz": "F 0.00 0.00 0.00; Zn -0.03 -0.37 2.13; In 1.43 -1.69 -0.42; In 1.58 1.66 -0.54; O 1.55 -1.32 1.69; O 2.46 -0.16 -1.35; O 0.54 1.49 -2.47; O -2.06 1.66 1.41; O -1.60 -1.48 2.25; O 0.65 2.97 0.77; O 0.89 -2.13 -2.42; Zn -1.57 -3.01 0.82", "its_own_atoms'_wavenumbers_cm⁻¹": [306, 267, 161], "formation_energy_eV": {"r²SCAN": -3.08, "HSE06": -2.96, "DD-PBE0": -3.26, "HISS": -3.55, "HSE06, relaxed": -2.99}, "of_which_the_images'_correction_in_r²SCAN_eV": 0.04, "to_add_for_a_free_energy_eV": {"against": "1 bar of F₂", "100 °C": 0.31, "250 °C": 0.43}}], "notes": ["At charge −1, this is the form into which it settled while its hops were searched, 0.16 eV under the first search's lowest in r²SCAN.", "At charge −1, the film doesn't go back once the defect is undone, but in r²SCAN stays 0.06 eV over where it began."], "note_on_the_runs": "A run of rough relaxations has up to four, with the time of all and the steps of the longest.", "run_times": ["rough r²SCAN relaxations of a search, in our DFT code, 15 runs (168 to 169 atoms): 55 to 1,010 s each on 4 vCPUs (AMD EPYC, Intel Xeon).", "relaxations with a learned potential, and not DFT (169 atoms): 7 s on one shared H100.", "r²SCAN relaxation and single point, in our DFT code, 5 runs (168 to 169 atoms): 170 to 868 s each on 8 vCPUs (AMD EPYC, Intel Xeon).", "single points in HSE06, DD-PBE0, HISS, with the search for lower states, in our DFT code, 2 runs (169 atoms): 43 to 51 s each on one H100.", "HSE06 relaxation and single point, in our DFT code, 2 runs (169 atoms): 22 to 24 s each on one H100.", "r²SCAN force constants by finite differences, in our DFT code, 3 runs (168 to 169 atoms): 189 to 543 s each on 8 vCPUs (AMD EPYC, Intel Xeon).", "the molecule F₂ in each method, with its modes, in our DFT code (2 atoms): 208 s on 8 vCPUs (AMD EPYC 9755).", "single points in HSE06, DD-PBE0, HISS, with the search for lower states, in our DFT code (168 atoms): 38 s on one H200.", "HSE06 relaxation and single point, in our DFT code (168 atoms): 24 s on one H200.", "single points in r²SCAN, HSE06, DD-PBE0, HISS, with the search for lower states, in our DFT code (168 atoms): 136 s on one H200.", "single points in HSE06, with the search for lower states, in our DFT code (168 atoms): 44 s on one H200."]}